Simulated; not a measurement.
{"formula": "LaHg2", "space_group": "P6/mmm", "property": "magnetic moments under pressure", "method": {"name": "r²SCAN, from cells of slightly less and more volume with the shape and atoms relaxed, at 0 K", "program": "dft", "known_error": "In our tests of r²SCAN on three strongly magnetic metals, the net moment's fall with pressure was within 12% of the measured one in two of them, but three times too small in YFe₂, and in 29 crystals whose d ln m/d ln V was 1 or more, another meta-GGA found no magnetic order in half, and typically differed by a factor of two in the rest."}, "notes": ["The values leave out spin–orbit coupling.", "The remaining notes are on the crystal's structure and ground state.", "A measured crystal that otherwise matches it is reported with a distortion to a lower symmetry, which the calculated one lacks."], "caution": "The crystal's structure or ground state is in some doubt; see the notes after the results.", "values": {"log_moment_slope_with_log_volume": -2.81, "hydrostatic_bulk_modulus_GPa": 51.6}, "structure": {"cell": {"a": 5.021, "c": 3.645}, "sites": [["La", "1a", 0, 0, 0], ["Hg", "2d", "1/3", "2/3", 0.5]], "relaxed_in": "r²SCAN", "starting_structure": "a measured one from the Crystallography Open Database"}, "ground_state": {"method": "r²SCAN", "program": "dft", "energy_above_hull_meV_per_atom": 0, "magnetic_order": "ferromagnetic"}, "notes_on_the_results": {"notes": ["With 2% less and more volume (steps of 0.02 in ln V), and the shape and atoms relaxed, in the same magnetic order, the pressure changes by +1.07 and −1.00 GPa, which is a bulk modulus of 51.6 GPa. Each 1% of volume changes a by 0.11% and c by 0.78%.", "The integral of the spin density's size, which is 0.08 μB per atom, changes by +6.16% when squeezed and by −5.09% when stretched, so d ln m/d ln V is −2.81. The net moment changes by +0.017 and −0.013 μB per formula unit.", "The remaining notes are on the crystal's structure and ground state.", "The crystal's relaxation began in space group P-3m1 with 3 atoms in the primitive cell, and ended within 0.03 Å of the higher symmetry of space group P6/mmm.", "DFT often gives a metal weak moments that the real one lacks, so this one's may not be real."]}, "run_times": {"this_property": ["r²SCAN relaxation in a fixed cell, 5 runs (3 atoms, 3,087 k-points, spin-polarised, 1 step): 12 to 20 s each on 16 vCPUs (AMD EPYC), summing to 76 s."]}}